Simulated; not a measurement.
{"formula": "DyCu4Al8", "space_group": "I4/mmm", "property": "shifts of the vibrations at Γ with pressure", "method": {"name": "harmonic modes at Γ, from force constants by perturbation theory in r²SCAN, in cells with 2% less and more volume, with the shape and atoms relaxed", "program": "Our DFT code, with our own scripts for the modes and their slopes", "known_error": "In our only test on a metal, Sb, the slope was nearly twice the measured one, while in 14 insulators without moments, half of 62 measured slopes, all under 10 cm⁻¹ per GPa, were met within 0.4."}, "notes": ["A Grüneisen parameter is −d ln ν/d ln V, and a slope is that times the frequency over the bulk modulus, both at zero pressure and 0 K.", "In our tests, two codes' Grüneisen parameters differed by up to 0.15 for lines above 170 cm⁻¹, and mostly by up to 0.4 for those from 90 to 150, and none under 90 was compared. For a line near 90 cm⁻¹ that pressure softens fast, they were −5.9 and −4.4.", "In our tests on 20 non-magnetic metals in r²SCAN, 1.5 times the k-points along each axis changed the highest line's Grüneisen parameter by 3% or less in 18, and by 10 and 14% in the other two.", "The k-points can move a metal's low modes far: in our tests a denser mesh raised one by half in one metal, and made a large imaginary one real in another.", "Our tests of these vibrations against measurement had no crystal with a partly filled 4f shell in the core.", "The remaining notes are on the crystal's structure and ground state.", "Dy is calculated as trivalent, with its 4f electrons held in the core, so their moment and levels are left out. Its PAW file is pslibrary's, regenerated with an added f projector that was set by agreement with VASP."], "caution": "Some of these results are doubtful; see the notes after them.", "values": {"highest_mode_slope_cm-1_per_GPa": 5.9, "highest_mode_gruneisen_parameter": 1.74, "least_gruneisen_parameter_of_modes_from_50_cm-1": 1.33, "modes": [{"frequency_cm-1": 87, "symmetry": "B1u", "allowed_in": "neither Raman nor infrared", "gruneisen_parameter": 2.1, "slope_cm-1_per_GPa": 1.6, "kinetic_energy_and_motion": "Cu 100%"}, {"frequency_cm-1": 110, "symmetry": "A2u", "allowed_in": "infrared", "gruneisen_parameter": 1.9, "slope_cm-1_per_GPa": 1.8, "kinetic_energy_and_motion": "Cu 52%, Dy 45%"}, {"frequency_cm-1": 123, "symmetry": "Eu", "allowed_in": "infrared", "gruneisen_parameter": 1.8, "slope_cm-1_per_GPa": 2.0, "kinetic_energy_and_motion": "Dy 65%, Cu 29%"}, {"frequency_cm-1": 132, "symmetry": "A2u", "allowed_in": "infrared", "gruneisen_parameter": 1.9, "slope_cm-1_per_GPa": 2.2, "kinetic_energy_and_motion": "Cu 56%, Dy 28%, Al 16%"}, {"frequency_cm-1": 142, "symmetry": "B2u", "allowed_in": "neither Raman nor infrared", "gruneisen_parameter": 2.0, "slope_cm-1_per_GPa": 2.4, "kinetic_energy_and_motion": "Cu 96%"}, {"frequency_cm-1": 142, "symmetry": "A1u", "allowed_in": "neither Raman nor infrared", "gruneisen_parameter": 2.2, "slope_cm-1_per_GPa": 2.8, "kinetic_energy_and_motion": "Cu 100%"}, {"frequency_cm-1": 144, "symmetry": "Eu", "allowed_in": "infrared", "gruneisen_parameter": 2.1, "slope_cm-1_per_GPa": 2.7, "kinetic_energy_and_motion": "Cu 96%"}, {"frequency_cm-1": 160, "symmetry": "B1u", "allowed_in": "neither Raman nor infrared", "gruneisen_parameter": 2.1, "slope_cm-1_per_GPa": 2.9, "kinetic_energy_and_motion": "Cu 100%"}, {"frequency_cm-1": 161, "symmetry": "Eg", "allowed_in": "Raman", "gruneisen_parameter": 1.7, "slope_cm-1_per_GPa": 2.4, "kinetic_energy_and_motion": "Al 100%"}, {"frequency_cm-1": 177, "symmetry": "B1g", "allowed_in": "Raman", "gruneisen_parameter": 1.33, "slope_cm-1_per_GPa": 2.0, "kinetic_energy_and_motion": "Al 100%"}, {"frequency_cm-1": 178, "symmetry": "B2u", "allowed_in": "neither Raman nor infrared", "gruneisen_parameter": 1.77, "slope_cm-1_per_GPa": 2.8, "kinetic_energy_and_motion": "Al 100%"}, {"frequency_cm-1": 193, "symmetry": "A2u", "allowed_in": "infrared", "gruneisen_parameter": 1.88, "slope_cm-1_per_GPa": 3.2, "kinetic_energy_and_motion": "Al 55%, Cu 44%"}, {"frequency_cm-1": 200, "symmetry": "Eu", "allowed_in": "infrared", "gruneisen_parameter": 1.98, "slope_cm-1_per_GPa": 3.5, "kinetic_energy_and_motion": "Al 69%, Cu 26%"}, {"frequency_cm-1": 217, "symmetry": "Eu", "allowed_in": "infrared", "gruneisen_parameter": 1.9, "slope_cm-1_per_GPa": 3.6, "kinetic_energy_and_motion": "Cu 75%, Al 24%"}, {"frequency_cm-1": 235, "symmetry": "A2g", "allowed_in": "neither Raman nor infrared", "gruneisen_parameter": 1.9, "slope_cm-1_per_GPa": 3.9, "kinetic_energy_and_motion": "Al 100%"}, {"frequency_cm-1": 248, "symmetry": "Eu", "allowed_in": "infrared", "gruneisen_parameter": 1.49, "slope_cm-1_per_GPa": 3.2, "kinetic_energy_and_motion": "Al 85%"}, {"frequency_cm-1": 254, "symmetry": "B2g", "allowed_in": "Raman", "gruneisen_parameter": 1.79, "slope_cm-1_per_GPa": 4.0, "kinetic_energy_and_motion": "Al 100%"}, {"frequency_cm-1": 296, "symmetry": "A2g", "allowed_in": "neither Raman nor infrared", "gruneisen_parameter": 1.7, "slope_cm-1_per_GPa": 4.4, "kinetic_energy_and_motion": "Al 100%"}, {"frequency_cm-1": 300, "symmetry": "Eu", "allowed_in": "infrared", "gruneisen_parameter": 1.81, "slope_cm-1_per_GPa": 4.7, "kinetic_energy_and_motion": "Al 90%"}, {"frequency_cm-1": 305, "symmetry": "A1g", "allowed_in": "Raman", "gruneisen_parameter": 1.61, "slope_cm-1_per_GPa": 4.3, "kinetic_energy_and_motion": "Al 100%"}, {"frequency_cm-1": 313, "symmetry": "Eg", "allowed_in": "Raman", "gruneisen_parameter": 1.55, "slope_cm-1_per_GPa": 4.2, "kinetic_energy_and_motion": "Al 100%"}, {"frequency_cm-1": 314, "symmetry": "A2u", "allowed_in": "infrared", "gruneisen_parameter": 1.7, "slope_cm-1_per_GPa": 4.7, "kinetic_energy_and_motion": "Al 92%"}, {"frequency_cm-1": 319, "symmetry": "B2u", "allowed_in": "neither Raman nor infrared", "gruneisen_parameter": 1.66, "slope_cm-1_per_GPa": 4.6, "kinetic_energy_and_motion": "Al 96%"}, {"frequency_cm-1": 344, "symmetry": "B1g", "allowed_in": "Raman", "gruneisen_parameter": 1.44, "slope_cm-1_per_GPa": 4.3, "kinetic_energy_and_motion": "Al 100%"}, {"frequency_cm-1": 356, "symmetry": "A1g", "allowed_in": "Raman", "gruneisen_parameter": 1.42, "slope_cm-1_per_GPa": 4.4, "kinetic_energy_and_motion": "Al 100%"}, {"frequency_cm-1": 357, "symmetry": "Eu", "allowed_in": "infrared", "gruneisen_parameter": 1.83, "slope_cm-1_per_GPa": 5.7, "kinetic_energy_and_motion": "Al 88%"}, {"frequency_cm-1": 390, "symmetry": "B2g", "allowed_in": "Raman", "gruneisen_parameter": 1.74, "slope_cm-1_per_GPa": 5.9, "kinetic_energy_and_motion": "Al 100%"}], "bulk_modulus_GPa": 114, "percent_change_of_axes_for_1_percent_of_volume": {"a": 0.33, "c": 0.34}}, "structure": {"cell": {"a": 8.735, "c": 5.089}, "sites": [["Dy", "2a", 0, 0, 0], ["Cu", "8f", 0.25, 0.25, 0.25], ["Al", "8i", 0.3482, 0, 0], ["Al", "8j", 0.281, 0.5, 0]], "relaxed_in": "r²SCAN", "starting_structure": "a calculated one from the Materials Project"}, "ground_state": {"method": "r²SCAN", "program": "our DFT code", "energy_above_hull_meV_per_atom": 0, "magnetic_order_without_4f_moments": "none"}, "notes_on_the_results": {"notes": ["If it's really a metal, free electrons largely hide the infrared lines.", "A separate calculation of its harmonic spectrum, by frozen waves, found no imaginary mode at its own wavevectors."]}, "run_times": {"this_property": ["Our DFT code, r²SCAN relaxation in a fixed cell, 5 runs (13 atoms, 500 k-points): from 8 s (1 step) to 20 s (3 steps) on 16 vCPUs (Intel Xeon), summing to 69 s.", "Our DFT code, r²SCAN DFPT Γ-point phonons with their ground state, 3 runs (13 atoms, 500 k-points): 8.3 to 14 min each on 16 vCPUs (Intel Xeon), summing to 36 min.", "Together these used 9.8 vCPU-hours."]}}